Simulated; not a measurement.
{"property": "adsorption energy", "adsorbate": "SiMe2(NMe2)2", "adsorbate_name": "bis(dimethylamino)dimethylsilane", "adsorbate_formula": "C6H18N2Si", "surface": "bare bixbyite Y₂O₃(111)", "series": ["Adsorption of SiMe2(NMe2)2 on bare oxides, changing the oxide", "Adsorption of SiMe2(NMe2)2 on bixbyite Y₂O₃(111), changing how the surface is ended"], "definition": "The energy of the slab with one adsorbate, less those of the relaxed clean slab and the free adsorbate, so that a negative one means binding. It has no zero-point, thermal or spin–orbit term.", "method": "Plane-wave PAW DFT, with a dipole correction and Gaussian smearing of 0.01 eV, extrapolated to none. r²SCAN+rVV10 relaxed the slabs at a cutoff of 570 eV with the Γ point. rev-vdW-DF2, RPBE-D3, HSE06-D3 and ωB97M-V are self-consistent single points on those structures, at 510 eV (570 for ωB97M-V). D3 is the dftd3 library's, with zero damping for RPBE and Becke–Johnson damping for HSE06. The free adsorbate is in a box, at Γ, relaxed from a conformer that the learned potential OrbMol chose. The DFT code's cutoffs are the middle of a smooth edge, and its single points have its search for lower electronic states. The slab's runs have no spin, and that with the adsorbate was tested for a magnetic state.", "slab": "The slab was cut from the bulk crystal, with 3 trilayers, of which the lowest is held. Its back is bare and relaxed. Its cell has 72 O and 48 Y, and one adsorbate on one side, which is 0.52 per nm².", "search": "The learned potential PET-MAD with D3 and another learned potential proposed poses from 240 starts and 48 further moves. DFT took a few steps in 10 trials, and went on to relax 4. The search was for the whole molecule, and didn't look for its reactions, whose products may lie much lower. Starts were put in contact, so a barrier may lie between the gas and a structure here.", "known_errors": "Against 25 measured energies of small molecules on bare MgO, TiO₂ and ZnO, r²SCAN+rVV10 passed our check. It missed them by 0.12 eV on average (20% of their mean), always binding too strongly, and changes between like cases by 0.08 eV (23%). The other methods' errors in the energies were 9% in rev-vdW-DF2, 17% in RPBE-D3, 24% in HSE06-D3 and 19% in ωB97M-V. None of those adsorbates had Si, so this case counts as unchecked. In 76 adsorptions of molecules on silicon and, less often, its oxide and nitride, mostly weak ones, the mean differences from our values corrected to CCSD(T) were 8% (0.05 eV) for r²SCAN+rVV10, 10% for rev-vdW-DF2, 12% for ωB97M-V, 15% for RPBE-D3 and 17% for HSE06-D3. In 70 random cases, two searches that were at least as thorough as this one differed by over 0.05 eV in five (by up to 1.2 eV, or about 50%), and in a sixth only one of them found a minimum with the molecule whole. So a lower structure is missed in a few per cent or more. In 25 cases, 1.3 to 2 times the area moved the energy by 0.02 eV on average (1%), and 0.19 at most. In 27 cases on nine crystalline faces, a slab half as thick again moved it by 0.01 eV on average (1%) and 0.08 at most, but on rutile TiO₂(110) the thickness moved it by up to 0.3 eV (12%).", "adsorption_energy_eV": {"r²SCAN+rVV10": -1.61, "rev-vdW-DF2": -1.35, "RPBE-D3": -1.47, "HSE06-D3": -1.78, "ωB97M-V": -1.76}, "agreement": "The 5 functionals agree on the sign. They span 0.43 eV, or 27% of r²SCAN+rVV10's value.", "log10_of_the_desorption_rate_per_s": {"about": "Only an estimate, which takes the binding energy for the barrier. Its prefactor of 1e16 per second is assumed, and could be off by two or three powers of ten. Each 0.1 eV of error in the energy is about another, and r²SCAN+rVV10 mostly binds too strongly, so the true rate is probably higher, and may lie outside the range. A reaction may come first.", "150 °C": {"r²SCAN+rVV10": -3, "range_over_the_functionals": [-5, 0]}, "300 °C": {"r²SCAN+rVV10": 2, "range_over_the_functionals": [0, 4]}}, "in_r²SCAN+rVV10": {"geometry": {"about": "A bond here is a distance within 0.4 Å of the sum of two covalent radii, or 0.3 Å with H.", "binding": "2 of its N are each bonded to 1 Y of the surface; 1 of its C is bonded to 1 Y of the surface.", "bonds_to_the_surface": {"adsorbate N (which had bonds to 2 C and 1 Si) to surface Y (which had bonds to 5 O)": {"ang": [2.68, 2.69], "bond_index_ICOBI": [0.19, 0.2]}, "adsorbate C (which had bonds to 3 H and 1 N) to surface Y (which had bonds to 5 O)": {"ang": [3.05], "bond_index_ICOBI": [0.03]}}, "height_of_its_lowest_N_over_the_outermost_O_ang": 1.45, "its_most_changed_bonds_free_and_adsorbed_ang": {"Si–N": [[1.724, 1.796], [1.724, 1.79]], "C–N": [[1.448, 1.478], [1.445, 1.475], [1.448, 1.473], [1.445, 1.463]], "Si–C": [[1.871, 1.853], [1.871, 1.877]]}, "largest_move_in_the_slab_but_for_H_ang": {"Y": 0.08}, "shortest_distance_to_its_periodic_images_ang": 8.32}, "parts_of_the_energy_eV": {"straining_the_slab": 0.14, "straining_the_adsorbate": 0.55, "joining_the_two_in_those_shapes": -2.3}, "rVV10's_term_within_the_whole_eV": -0.69, "bader_charges_e": {"net_on_the_adsorbate's_atoms": -0.03, "at_its_closest_bonds_before_and_after": {"adsorbate N (which had bonds to 2 C and 1 Si)": [-1.53, -1.47], "adsorbate C (which had bonds to 3 H and 1 N)": [0.42, 0.31], "surface Y (which had bonds to 5 O)": [2.17, 2.19]}}, "dipole_of_the_free_adsorbate_debye": 0.06, "shift_of_the_vacuum_level_on_adsorption_eV": -0.61, "other_relaxed_structures": [{"binding": "2 of its N are each bonded to 1 Y of the surface.", "closest_bonds": ["adsorbate N (which had bonds to 2 C and 1 Si) to surface Y (which had bonds to 5 O), 2.77 Å", "adsorbate N (which had bonds to 2 C and 1 Si) to surface Y (which had bonds to 5 O), 2.77 Å"], "energy_from_the_same_zero_eV": -1.59}, {"binding": "2 of its N are each bonded to 1 Y of the surface; its Si is bonded to 1 O of the surface.", "closest_bonds": ["adsorbate N (which had bonds to 2 C and 1 Si) to surface Y (which had bonds to 5 O), 2.47 Å", "adsorbate N (which had bonds to 2 C and 1 Si) to surface Y (which had bonds to 5 O), 2.47 Å"], "energy_from_the_same_zero_eV": -1.52}], "structure": {"about": "In Å, from the slab's nearest atom, with z along the outward normal.", "cell_ang": [[14.966, 0.0, 0.0], [-7.483, 12.961, 0.0], [0.0, 0.0, 29.0]], "adsorbate": ["Si 0.15 1.24 2.79", "C -0.42 -0.51 3.00", "H -0.91 -0.91 2.11", "H 0.40 -1.17 3.25", "H -1.13 -0.55 3.84", "C 0.39 1.97 4.50", "H -0.53 1.87 5.09", "H 0.67 3.03 4.51", "H 1.16 1.42 5.04", "C -2.46 1.98 2.62", "N -1.13 2.21 1.99", "C -0.86 3.64 1.98", "H -3.21 2.57 2.08", "H -2.74 0.94 2.55", "H -2.48 2.31 3.67", "H -1.55 4.17 1.30", "H 0.16 3.82 1.65", "H -0.98 4.11 2.97", "C 2.56 0.20 2.07", "N 1.74 1.42 1.97", "C 2.57 2.56 2.41", "H 2.02 -0.67 1.70", "H 2.89 0.00 3.10", "H 3.47 0.34 1.47", "H 2.02 3.50 2.36", "H 3.44 2.63 1.76", "H 2.93 2.44 3.44"], "nearest_atoms_of_the_slab": ["O 0.00 0.00 0.00", "O 2.08 -3.05 0.52", "Y 0.20 4.94 -0.77", "Y 1.74 1.16 -0.70", "O 3.74 2.17 -0.88", "Y -1.68 1.27 -0.47", "O -3.51 0.07 0.09", "O -1.52 -2.81 0.21", "O 0.11 2.72 -0.92", "O -1.91 5.39 -1.30", "Y -3.90 4.78 -0.40", "O 2.41 -0.90 -1.30", "Y 0.44 -2.06 -0.59", "Y 4.24 4.38 -0.76", "O -3.33 2.69 -1.13", "O 6.06 3.47 0.08", "O -5.65 3.55 0.21", "Y 3.92 -2.29 -0.40", "Y -5.21 1.47 -0.31", "Y 5.93 1.39 -0.54", "O -3.63 6.75 0.52", "O 5.46 -0.75 -1.13", "O 0.08 6.98 0.06", "Y -3.53 -2.14 -0.31", "O 2.38 5.60 -0.85"]}}, "orbital_levels_from_the_vacuum_eV": {"about": "A thin slab's edges differ from a thick crystal's, and may be those of either face. An empty level within 1.2 eV of the vacuum is left out.", "r²SCAN+rVV10": {"clean_slab_over_the_whole_zone": {"highest_filled": -5.7, "lowest_empty": -2.19}, "free_adsorbate": {"highest_filled": -4.92}, "with_the_adsorbate_on_the_mesh": {"highest_filled": -5.09, "lowest_empty": -1.56, "shares_of_those_on_the_adsorbate": [0.0, 0.08]}}, "HSE06": {"clean_slab_over_the_whole_zone": {"highest_filled": -6.37, "lowest_empty": -1.99}, "free_adsorbate": {"highest_filled": -5.62}, "with_the_adsorbate_on_the_mesh": {"highest_filled": -5.76, "lowest_empty": -1.35, "shares_of_those_on_the_adsorbate": [0.0, 0.08]}}}, "runs_below": "They are those on the slab with its adsorbate, and any that ran out of memory. The references' had like inputs, and are left out with their warnings. The first steps were stopped after six on purpose, which the DFT code can call a failure.", "run_times": ["relaxations with a learned potential, and not DFT (147 atoms): 59 s on one shared H100.", "search for poses with the learned potential PET-MAD-S 1.6.0 and D3 (147 atoms): 1,999 s on 16 vCPUs (AMD EPYC).", "r²SCAN+rVV10 first steps from several poses in the DFT code, 3 runs (147 atoms): 1,154 to 1,821 s each on 8 vCPUs (Intel Xeon).", "r²SCAN+rVV10 relaxation, 4 runs (147 atoms): 64 to 3,579 s each on 8 vCPUs (AMD EPYC, Intel Xeon).", "r²SCAN+rVV10 single point, 3 runs (147 atoms): 341 to 501 s each on 16 vCPUs (Intel Xeon).", "rev-vdW-DF2 and RPBE single points (147 atoms): 173 s on 8 vCPUs (Intel Xeon).", "HSE06 single point (147 atoms): 718 s on 8 vCPUs (AMD EPYC).", "run in the DFT code that needed more memory: 239 s on 8 vCPUs (AMD EPYC).", "ωB97M-V single point (147 atoms): 2,279 s on 16 vCPUs (AMD EPYC)."]}